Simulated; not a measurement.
{"formula": "Rb2PaPuO6", "space_group": "P4/mmm", "property": "band gap", "method": {"name": "HSE06, without phonons or spin–orbit coupling", "program": "dft", "known_error": "We have no test on such magnets, and in our tests on four magnetic dioxides of actinides HSE06 missed the measured gap by 0.3 eV on average."}, "notes": ["Whether the gap is direct is judged in the zone of the magnetic cell, which is twice as large as the crystal's primitive cell and folds its bands.", "HSE06 with spin–orbit coupling isn't set up here for magnets.", "Spin–orbit coupling, which is left out, splits a partly filled f shell, and may change this gap markedly.", "The remaining notes are on the crystal's structure and ground state.", "Few compounds of Pa have been made, so a missing competing phase is likelier than usual.", "A partly filled 5f shell has several states in r²SCAN, and a calculation can end in one that is up to 0.1 eV per atom above the lowest, with another gap and another ranking of the magnetic orders.", "r²SCAN puts the filled 5f levels of plutonium too high and the empty ones too low, so the real gap may be much wider than r²SCAN's, as it was by 1.5 to 2 eV in our tests of three dioxides.", "The ground state's two gaps alone don't show whether spin–orbit coupling has inverted the bands.", "r²SCAN can choose the wrong magnetic order, or give one to a crystal that really has none."], "caution": "The crystal's structure or ground state is in some doubt; see the notes after the results.", "values": {"band_gap_eV": 2.66, "gap_type": "direct", "least_direct_gap_eV": 2.66, "band_gap_with_spin_orbit_eV": null}, "structure": {"cell": {"a": 4.337, "c": 8.676}, "sites": [["Rb", "2g", 0, 0, 0.2568], ["Pa", "1c", 0.5, 0.5, 0], ["Pu", "1d", 0.5, 0.5, 0.5], ["O", "2e", 0, 0.5, 0.5], ["O", "2f", 0, 0.5, 0], ["O", "2h", 0.5, 0.5, 0.2537]], "relaxed_in": "r²SCAN", "starting_structure": "a calculated one from the Alexandria database"}, "ground_state": {"method": "r²SCAN", "program": "dft", "energy_above_hull_meV_per_atom": 34, "band_gap_eV": 0.95, "band_gap_with_spin_orbit_eV": 1.21, "magnetic_order": "antiferromagnetic"}, "notes_on_the_results": {"notes": ["The remaining notes are on the crystal's structure and ground state.", "The ground state's moments on plutonium are the spins alone, without the orbital moments that spin–orbit coupling brings. The real moments on plutonium, and their order, may be quite different, or they may vanish."]}, "run_times": {"this_property": ["HSE06 single point with band energies, 2 runs (20 atoms, 32 k-points, bands at 8 k-points, spin-polarised): 13 to 31 min each on 16 vCPUs (Intel Xeon).", "PBEsol+U single point, 2 runs (20 atoms, 9 k-points, spin-polarised): 31 to 36 s each on 4 vCPUs (Intel Xeon).", "PBEsol+U search for the lowest filling of the orbitals (20 atoms, 9 k-points, spin-polarised, light settings): 5.8 min on 4 vCPUs (Intel Xeon).", "Together these used 12 vCPU-hours."]}}